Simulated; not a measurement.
{"formula": "Ir2Zn", "space_group": "C2/m", "property": "relaxed structure and formation energy", "method": {"name": "r²SCAN", "program": "dft", "known_error": "On alloys and other crystals with few anions or none in our tests, it missed measured formation enthalpies by 0.05 eV per atom and volumes by 1.5% on average. Its competing phases and elements may have used any of our builds. Put on one zero, their energies agreed within 0.13 meV per atom in nine of ten, but about one magnetic run in fifty ended in another state."}, "notes": ["A learned potential took the relaxation's first steps, and DFT finished it. No distortion of lower symmetry was looked for, except any that an order of spins or orbitals brings, so the crystal may be unstable against one.", "The values with spin–orbit coupling rest on a further run, with no atom moved. All the others leave it out.", "The hull is built from a list of measured and predicted phases of these elements, in the same method. Most of those were relaxed by a learned potential and then loosely by DFT, which in a few left the potential's cell as it was.", "In our tests the cohesive energies of 22 transition metals missed by 0.4 eV per atom on average, and a compound carries its elements' errors in proportion.", "The states at the Fermi level are averaged over about 0.1 eV.", "A label such as Ir1 counts that element's sites, in the structure's order.", "The formation energy is relative to fcc Ir and hcp Zn."], "caution": "Some of these results are doubtful; see the notes after them.", "structure": {"cell": {"a": 9.832, "b": 2.734, "c": 6.535, "beta": 106.36}, "sites": [["Ir", "4i", 0.1376, 0, 0.0147], ["Ir", "4i", 0.2052, 0, 0.6431], ["Zn", "4i", 0.476, 0, 0.6876]], "relaxed_in": "r²SCAN", "before_relaxation": {"source": "a calculated one from the Alexandria database", "space_group": "C2/m", "cell": {"a": 9.925, "b": 2.757, "c": 6.593, "beta": 106.03}, "sites": [["Ir", "4i", 0.1379, 0, 0.0157], ["Ir", "4i", 0.2053, 0, 0.6433], ["Zn", "4i", 0.4761, 0, 0.6888]]}}, "values": {"formation_energy_eV_per_atom": -0.1, "energy_above_hull_meV_per_atom": 61, "cohesive_energy_eV_per_atom": 5.34, "band_gap_eV": 0.0, "states_at_fermi_level_per_eV_per_atom": 0.76, "unenhanced_sommerfeld_coefficient_mJ_per_K2_per_mol_of_atoms": 1.8, "density_g_per_cm3": 17.73, "volume_Å3_per_atom": 14.04, "magnetic_order": "none", "formation_energy_with_spin_orbit_eV_per_atom": -0.1, "band_gap_with_spin_orbit_eV": 0.0, "states_at_fermi_level_with_spin_orbit_per_eV_per_atom": 0.8, "dimensions_of_bonding": 3, "is_polar": false, "nearest_neighbours_Å": {"Ir–Zn": 2.6, "Ir–Ir": 2.65}, "neighbours": {"Ir1": "8 Ir at 2.65 to 2.73 Å and 4 Zn (2 at 2.65 and 2 at 2.85 Å) [anticuboctahedron]", "Ir2": "5 Zn (1 at 2.60, 2 at 2.72 and 2 at 2.75 Å) and 7 Ir at 2.66 to 2.73 Å [anticuboctahedron]", "Zn": "9 Ir at 2.60 to 2.85 Å and 3 Zn (1 at 2.62 and 2 at 2.73 Å) [anticuboctahedron]"}, "lowest_mixture_of_other_formulas": [{"formula": "Ir3Zn", "space_group": "Imm2", "share_of_atoms": 0.667, "formation_energy_eV_per_atom": -0.122, "structure_is_from": "OQMD"}, {"formula": "IrZn", "space_group": "C2/m", "share_of_atoms": 0.333, "formation_energy_eV_per_atom": -0.24, "structure_is_from": "OQMD"}], "energy_above_that_mixture_meV_per_atom": 61}, "notes_on_the_results": {"notes": ["Another structure of this formula, one from Alexandria in space group Cm, lies 23 meV per atom below the crystal. That structure has a formation energy of −0.123 eV per atom and 14.0 Å³ per atom, and is listed with 6 atoms in its primitive cell. On its own mesh of k-points, that structure's gap is zero in r²SCAN.", "No lower state came from starting with parallel or opposed spins."]}, "run_times": {"relaxation_and_ground_state": ["The learned potential PET-MAD, first guess at the structure, which DFT may not use (6 atoms): 14 s on 4 vCPUs (AMD EPYC).", "r²SCAN single point, 9 runs (6 atoms): from 11 s (480 k-points, light settings) to 28 s (480 k-points, spin-polarised, light settings) on 4 vCPUs, summing to 3.1 min.", "r²SCAN single point, 2 runs (12 atoms, 240 k-points, spin-polarised, light settings): 14 to 16 s each on 16 vCPUs.", "r²SCAN relaxation (6 atoms, 480 k-points, 7 steps): 12 s on 16 vCPUs (AMD EPYC).", "r²SCAN single point with band energies (6 atoms, 576 k-points, bands at 726 k-points): 6 s on 16 vCPUs (AMD EPYC).", "r²SCAN single point with density of states (6 atoms, 240 k-points, 1,920-point k-mesh for the density of states): 7 s on 16 vCPUs (AMD EPYC).", "r²SCAN+SOC single point with density of states (6 atoms, 240 k-points, 1,920-point k-mesh for the density of states): 21 s on 16 vCPUs (AMD EPYC).", "Together these used 34 vCPU-minutes."]}}